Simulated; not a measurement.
{"formula": "ZrSeS", "space_group": "P3m1", "property": "large polarons", "method": {"name": "r²SCAN+rVV10, by Fröhlich's model and Feynman's solution of it, from the band masses, the Born charges and the vibrations at Γ, with the response to a field in r²SCAN", "program": "dft", "known_error": "In our tests on six simple semiconductors and halides, the electrons' coupling lay within 20% of the value that follows from measurements in five (listed by Devreese, arXiv:cond-mat/0004497) and was half of it in CuCl (whose measured phonon we took from memory), and holes, edges of d or f bands and compounds of Pb, Bi or Po weren't tested."}, "notes": ["Spin–orbit coupling is left out. Where an edge is made of the levels of Se, other than s levels, it can change that carrier's mass severalfold, and the other values change with the mass.", "Masses are in electron masses, at the polar phonons' energy from each band edge, and α is the Fröhlich coupling. The model leaves out short-range forces, which can trap a carrier whatever its α."], "caution": "Some of these results are doubtful; see the notes after them.", "values": {"electron_frohlich_coupling": 1.34, "electron_polaron_binding_meV": 42, "electron_polaron_mass_m_e": 0.88, "hole_frohlich_coupling": 1.08, "hole_polaron_binding_meV": 34, "hole_polaron_mass_m_e": 0.62, "mean_longitudinal_polar_phonon_meV": 31}, "structure": {"cell": {"a": 3.731, "c": 6.029}, "sites": [["Zr", "1a", 0, 0, 0], ["Se", "1b", "1/3", "2/3", 0.2686], ["S", "1c", "2/3", "1/3", 0.7697]], "relaxed_in": "r²SCAN+rVV10", "starting_structure": "a calculated one from the Materials Project"}, "ground_state": {"method": "r²SCAN+rVV10", "program": "dft", "energy_above_hull_meV_per_atom": 0, "magnetic_order": "none"}, "notes_on_the_results": {"notes": ["ε∞ is 9.52 and ε₀ is 33.3, and 1/ε∞ − 1/ε₀, as a mean over directions, is 0.0712. The longitudinal polar modes that screen most lie between 21 and 40 meV.", "Electrons, at L: the conductivity mass is 0.65, and α uses ⟨√m⟩² = 0.79. Summed over the polar modes, α is 1.34, and with a mean phonon of 31 meV the length √(ħ/2mω) is 12.4 Å. The polaron is bound by 42.3 meV, and its mass is 0.88. With the band's anisotropy, the coupling adds to the polaron's mass, to first order, as α = 1.71 would in a round band. By direction and band, the masses run from about 0.30 to 2.9 or more, so one mass stands for them only roughly.", "Holes, at Γ: the conductivity mass is 0.49, and α uses ⟨√m⟩² = 0.52, over 2 bands. Summed over the polar modes, α is 1.08, and with a mean phonon of 31 meV the length √(ħ/2mω) is 15.4 Å. The polaron is bound by 33.7 meV, and its mass is 0.62. With the band's anisotropy, the coupling adds to the polaron's mass, to first order, as α = 1.29 would in a round band. By direction and band, the masses run from about 0.30 to 3.2 or more, so one mass stands for them only roughly. The band is no ellipsoid, and by a rough estimate its warping could change the polaron's mass by a tenth to a fifth.", "Each band within 0.12 eV of an edge is calculated out to 0.4 Å⁻¹ from it, and interpolated smoothly between the calculated directions. The conductivity mass is from the carriers' mean squared speed in those bands, by Boltzmann's weights. Their kT is set to two fifths of the phonons' energy, so that a parabolic band's current would be carried at that energy.", "For the coupling and the range of masses, a band is taken as a parabola in each direction, which understates α and the polaron's mass where it flattens further out. Where it doesn't reach the phonons' energy, the parabola is fitted where it comes nearest to that, and is rough. In the coupling, a split-off band counts by its Boltzmann factor at 300 K, or is left out if it's over 0.04 eV away and flat in some direction. A polaron's mass is the conductivity mass times the factor that Feynman's whole solution gives for the ellipsoid that best fits its band.", "With so narrow a calculated gap, ε∞ and a light band's mass can be far off, and the polarons' values with them.", "The remaining notes are on the crystal's structure and ground state.", "At its size, the gap in r²SCAN+rVV10 is typically 20 to 40% too narrow, by our tests, and can be under half the real one."]}, "run_times": {"this_property": ["r²SCAN+rVV10 finite-difference Γ-point phonons with their ground state (3 atoms, 243 k-points): 28 s on 4 vCPUs (Intel Xeon 6975P-C).", "r²SCAN DFPT permittivity and Born charges with their ground state (3 atoms, 243 k-points, 1,125-point k-mesh for the density and further k-points of its own for the field's response): 23 s on 4 vCPUs (AMD EPYC 9R05).", "r²SCAN+rVV10 single point with band energies, 2 runs (3 atoms, 375 k-points): 10 s (bands at 56 k-points) and 11 s (bands at 98 k-points) on 4 vCPUs (AMD EPYC).", "r²SCAN+rVV10 single point with band energies (3 atoms, 375 k-points, bands at 169 k-points): 7 s on 4 vCPUs (Intel Xeon).", "Together these used 5.3 vCPU-minutes."]}}